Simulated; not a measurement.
{"layers_of": "Rh", "formula": "Rh", "series": "Only the coverage changes.", "face": "MnP-type RhSi(011)", "about": "Part of a network of reactions for the thermal atomic layer deposition of RhSi on itself. The slab was cut from the crystal at rev-vdW-DF2's lattice (a = 5.570, b = 3.107, c = 6.393 Å), and is 7.0 Å thick, with its lowest 50% of atoms held and Si outermost. In rev-vdW-DF2 it had the lowest surface energy of 38 endings of 9 low-index faces that aren't polar, each in its smallest cell, at chemical potentials midway between those of the film's equilibria with its two neighbouring solids. In rev-vdW-DF2's tests of this slab with Cl, CO and an adatom, a finer k-mesh than the energies' moved an energy of adsorption by up to 0.02 eV (1.2%), and more held layers by 0.05 eV (3.8%), where the percentages are of those energies' mean size. The film is taken to be this form of the crystal, though it may grow in another, or be amorphous.", "method": "Plane-wave PAW DFT in our DFT code. rev-vdW-DF2 made the structures and vibrations, from starts that learned potentials proposed, and r²SCAN+rVV10, optB88-vdW and RPBE are single points on those structures. optB88-vdW is close kin to rev-vdW-DF2, so their agreement shows little. RPBE has no dispersion, so it binds large fragments too weakly, to the slab and to each other. A star marks what is adsorbed. Energies are electronic, with no zero-point energy unless they say so. PET-MAD ran with D3 dispersion. The slab is Rh48Si48, with its lowest 48 atoms held, in a cell of 1.58 nm² by 22.5 Å, with a dipole correction. Its k-mesh is 2×2 shifted for structures and 2×2 shifted for energies, which are extrapolated from a Gaussian smearing of 0.2 eV. Each energy had a search for lower electronic states. rev-vdW-DF2's also tested for a magnet, and the other methods have spin only where it found one. Each layer is the lowest that was found with every copy whole and touching the slab, and with no atom of the slab over about 1.8 Å from its site. It has to repeat with the cell, so an order that doesn't fit is missed. Copies may not come within bonding distance, of about 1.25 single bonds, except by metal, Si or B atoms, or as bare P. Nothing here tests a layer against breaking up, or against a compound of the film.", "known_errors": ["Against 9 binding energies of H, O and small molecules on Ru, Rh and Ir, derived from measurements, the mean absolute error was 0.33 eV (29% of the mean size) in rev-vdW-DF2, 0.49 (43%) in r²SCAN+rVV10, 0.33 (29%) in optB88-vdW and 0.29 (25%) in RPBE. In rev-vdW-DF2, all of them were too strong. RPBE's error is mostly that of NH₃ and two alkanes, which it binds too weakly or not at all. In rev-vdW-DF2, 7 differences between them of over 0.2 eV (0.61 on average) were 25% off, and 100% had the right sign. So rev-vdW-DF2 missed our pass mark (0.2 eV and 25%, with differences under 50% off and 85% right in sign). Trends between faces are barely tested. No measured case had a halogen, a precursor or a large ligand, or was on Mo or a compound.", "Against the 7 densest layers seen in vacuum on Ru and Rh, the mean absolute error was 0.10 of a layer (17% of the mean size) in rev-vdW-DF2, 0.14 (23%) in r²SCAN+rVV10, 0.10 (17%) in optB88-vdW and 0.08 (14%) in RPBE. Ours end where one more molecule binds by under 30 kT, partly at assumed temperatures, and Cl's and Br's were 56% and 31% too dense in rev-vdW-DF2, though slow sticking may limit the measured ones. Against 2 measured falls of binding with coverage on Ru, the mean absolute error was 0.18 eV (41% of the mean size) in rev-vdW-DF2, 0.15 (34%) in r²SCAN+rVV10, 0.18 (40%) in optB88-vdW and 0.07 (16%) in RPBE. So rev-vdW-DF2 met our pass mark (20% in the layers, and 0.2 eV and 50% in the falls). No measured case was of a large ligand, or on Mo or a compound.", "For 42 random fragments and faces, a search twice as long from another seed differed by 0.010 eV a copy on average over 216 counts (4% of their mean change with coverage), and 0.24 at worst, where no atom of the slab had moved by over 0.8 Å. Where one had, it was 0.037 eV a copy on average over 69 counts (11% of their mean change with coverage), and 0.23 at worst.", "In 54 random cases with no spin in the narrower cells, VASP's r²SCAN+rVV10 gave the changes in a copy's mean energy with coverage within 0.011 eV of this program's on average (2.4% of their mean size), and 0.05 eV at worst."], "search": "At each count the learned potential PET-MAD began 64 to 96 relaxations, of ordered and random arrangements and of changes to the lowest. Another learned potential also ranked the lowest, with short anneals. DFT relaxed up to 4 of each count, and a lower one may exist.", "reaction": "Rh(solid) → Rh*", "how_to_read": "A further copy's energy is the mean for those added since the row before. Structures have z from the clean slab's highest atom. Only the last listed copy vibrates, with everything else still, and it needn't be a typical one.", "clean_face_in_rev-vdW-DF2": {"sides_Å": [[13.22, 0.0], [-5.57, 11.98]], "repeats_of_its_smallest_cell": 4, "work_function_eV": 4.84, "highest_atoms_Å": "Si 11.71 0.80 -1.38; Si 7.02 3.80 -1.38; Si -2.37 9.79 -1.38; Si 2.32 6.80 -1.38; Si 4.75 9.46 -1.38; Si 5.62 0.48 -1.38; Si 9.45 6.47 -1.38; Si 0.93 3.47 -1.38; Rh 2.45 9.17 -0.78; Rh 3.32 0.18 -0.78; Rh 7.15 6.17 -0.78; Rh -1.38 3.18 -0.78; Rh 7.72 1.59 -0.78; Rh 3.02 4.59 -0.78; Rh 6.85 10.58 -0.78; Rh -1.67 7.58 -0.78; Rh 4.15 11.64 -0.54; Rh 5.02 2.65 -0.54; Rh 8.85 8.64 -0.54; Rh 0.33 5.65 -0.54; Rh 4.55 7.17 -0.54; Rh -0.15 10.17 -0.54; Rh 9.24 4.18 -0.54; Rh 0.72 1.18 -0.54; Si 9.94 1.96 0.00; Si 5.25 4.96 0.00; Si -4.14 10.95 0.00; Si 0.55 7.96 0.00; Si 1.85 11.34 0.00; Si 2.72 2.35 0.00; Si 6.54 8.35 0.00; Si -1.97 5.35 0.00"}, "layers": [{"copies": 1, "per_nm²": 0.6, "each_further_copy_eV": {"rev-vdW-DF2": 0.7, "r²SCAN+rVV10": 0.77, "optB88-vdW": 0.65, "RPBE": 0.53, "range": "0.24 eV, 36% of their mean size (0.12 eV without RPBE)", "signs": "agree"}, "in_rev-vdW-DF2": {"copies_by_their_bonds": {"Rh to 4 Rh and 2 Si": 1}, "bonds_to_the_slab_Å": {"Rh–Rh": "2.66 to 2.92", "Rh–Si": "2.22 to 2.35"}, "mean_bader_charge_e": -0.63, "work_function_eV": 4.74, "largest_move_of_a_slab_atom_Å": 0.32, "the_last_copy's_wavenumbers_cm-1": "124 147 190", "structure_Å": "Rh 6.87 3.84 0.87"}}, {"copies": 4, "per_nm²": 2.5, "each_further_copy_eV": {"rev-vdW-DF2": 0.46, "r²SCAN+rVV10": 0.5, "optB88-vdW": 0.42, "RPBE": 0.25, "range": "0.25 eV, 61% of their mean size (0.08 eV without RPBE)", "signs": "agree"}, "mean_of_all_copies_eV": {"rev-vdW-DF2": 0.52, "r²SCAN+rVV10": 0.56, "optB88-vdW": 0.48, "RPBE": 0.32}, "in_rev-vdW-DF2": {"copies_by_their_bonds": {"Rh to 4 Rh and 2 Si": 2, "Rh to 2 Rh and 2 Si": 2}, "bonds_to_the_slab_Å": {"Rh–Rh": "2.59 to 3.10", "Rh–Si": "2.27 to 2.37"}, "to_the_nearest_other_copy_Å": "2.79 to 2.80", "contacts_of_bonding_length_between_copies": {"Rh–Rh": 5}, "mean_bader_charge_e": -0.5, "work_function_eV": 4.73, "largest_move_of_a_slab_atom_Å": 0.51, "the_last_copy_is_bonded": "Rh to 2 Rh and 2 Si", "the_last_copy's_wavenumbers_cm-1": "89 150 188", "structure_Å": "Rh 6.91 3.49 0.82; Rh 8.31 1.18 1.59; Rh 5.67 0.62 0.86; Rh 4.27 3.16 1.65"}}, {"copies": 8, "per_nm²": 5.1, "each_further_copy_eV": {"rev-vdW-DF2": 0.44, "r²SCAN+rVV10": 0.45, "optB88-vdW": 0.42, "RPBE": 0.32, "range": "0.13 eV, 32% of their mean size (0.03 eV without RPBE)", "signs": "agree"}, "mean_of_all_copies_eV": {"rev-vdW-DF2": 0.48, "r²SCAN+rVV10": 0.51, "optB88-vdW": 0.45, "RPBE": 0.32}, "in_rev-vdW-DF2": {"copies_by_their_bonds": {"Rh to 4 Rh and 2 Si": 4, "Rh to 4 Rh and 3 Si": 1, "Rh to 3 Rh and 2 Si": 1, "Rh to 1 Rh and 2 Si": 1, "Rh to 2 Rh and 2 Si": 1}, "bonds_to_the_slab_Å": {"Rh–Rh": "2.63 to 3.06", "Rh–Si": "2.23 to 2.98"}, "to_the_nearest_other_copy_Å": "2.73 to 3.73", "contacts_of_bonding_length_between_copies": {"Rh–Rh": 4}, "mean_bader_charge_e": -0.53, "work_function_eV": 4.65, "largest_move_of_a_slab_atom_Å": 0.77, "the_last_copy_is_bonded": "Rh to 4 Rh and 2 Si", "the_last_copy's_wavenumbers_cm-1": "112 163 180", "structure_Å": "Rh 6.95 3.61 0.91; Rh 5.21 0.32 1.00; Rh 7.76 1.07 1.72; Rh -2.47 9.90 0.87; Rh 0.96 3.28 0.86; Rh 2.52 0.46 1.69; Rh 9.59 6.25 0.91; Rh 11.46 1.00 0.85"}}, {"copies": 12, "per_nm²": 7.6, "mean_of_all_copies_eV": {"rev-vdW-DF2": 0.44, "r²SCAN+rVV10": 0.47, "optB88-vdW": 0.41, "RPBE": 0.29}, "in_rev-vdW-DF2": {"copies_by_their_bonds": {"Rh to 4 Rh and 2 Si": 5, "Rh to 2 Rh and 2 Si": 3, "Rh to 1 Rh and 2 Si": 2, "Rh to 4 Rh and 3 Si": 1, "Rh to 3 Rh and 2 Si": 1}, "bonds_to_the_slab_Å": {"Rh–Rh": "2.60 to 3.08", "Rh–Si": "2.27 to 2.97"}, "to_the_nearest_other_copy_Å": "2.49 to 2.98", "contacts_of_bonding_length_between_copies": {"Rh–Rh": 13}, "mean_bader_charge_e": -0.43, "work_function_eV": 4.77, "largest_move_of_a_slab_atom_Å": 1.05, "the_last_copy_is_bonded": "Rh to 1 Rh and 2 Si", "the_last_copy's_wavenumbers_cm-1": "134 140 165", "structure_Å": "Rh 9.38 6.38 0.90; Rh 7.39 10.02 1.65; Rh 5.90 0.51 0.89; Rh 11.39 0.70 0.89; Rh 2.32 6.61 0.92; Rh 4.87 9.29 0.85; Rh 1.02 3.42 0.90; Rh 7.34 2.87 1.27; Rh 3.52 4.25 1.72; Rh 8.55 0.52 1.74; Rh 4.92 6.75 1.89; Rh 7.13 5.32 1.69"}}, {"copies": 16, "per_nm²": 10.1, "mean_of_all_copies_eV": {"rev-vdW-DF2": 0.38, "r²SCAN+rVV10": 0.41, "optB88-vdW": 0.36, "RPBE": 0.24}, "in_rev-vdW-DF2": {"copies_by_their_bonds": {"Rh to 4 Rh and 2 Si": 6, "Rh to 1 Rh and 2 Si": 4, "Rh to 2 Rh and 2 Si": 4, "Rh to 3 Rh and 3 Si": 1, "Rh to 3 Rh and 2 Si": 1}, "bonds_to_the_slab_Å": {"Rh–Rh": "2.61 to 3.06", "Rh–Si": "2.27 to 2.91"}, "to_the_nearest_other_copy_Å": "2.61 to 3.15", "contacts_of_bonding_length_between_copies": {"Rh–Rh": 23}, "mean_bader_charge_e": -0.4, "work_function_eV": 4.77, "largest_move_of_a_slab_atom_Å": 1.01, "the_last_copy_is_bonded": "Rh to 1 Rh and 2 Si", "the_last_copy's_wavenumbers_cm-1": "100 146 162", "structure_Å": "Rh -2.62 9.58 0.91; Rh 5.77 0.57 0.91; Rh 0.96 1.05 2.04; Rh 7.55 9.71 1.68; Rh 3.59 3.96 1.67; Rh 1.01 3.56 0.89; Rh 11.77 0.08 1.11; Rh -1.13 6.85 1.68; Rh 8.37 0.95 1.70; Rh 7.02 3.17 1.06; Rh 11.93 2.60 1.80; Rh 9.59 6.37 0.87; Rh 2.13 6.45 0.92; Rh 5.03 9.44 0.89; Rh 9.50 3.78 1.95; Rh 7.22 5.68 1.76"}}, {"copies": 20, "per_nm²": 12.6, "mean_of_all_copies_eV": {"rev-vdW-DF2": 0.32, "r²SCAN+rVV10": 0.34, "optB88-vdW": 0.3, "RPBE": 0.19}, "in_rev-vdW-DF2": {"copies_by_their_bonds": {"Rh to 1 Rh and 2 Si": 8, "Rh to 2 Rh and 2 Si": 4, "Rh to 3 Rh and 2 Si": 4, "Rh to 4 Rh and 2 Si": 4}, "bonds_to_the_slab_Å": {"Rh–Rh": "2.63 to 3.11", "Rh–Si": "2.28 to 2.57"}, "to_the_nearest_other_copy_Å": "2.58 to 2.71", "contacts_of_bonding_length_between_copies": {"Rh–Rh": 40}, "mean_bader_charge_e": -0.33, "work_function_eV": 4.91, "largest_move_of_a_slab_atom_Å": 1.06, "the_last_copy_is_bonded": "Rh to 1 Rh and 2 Si", "the_last_copy's_wavenumbers_cm-1": "124 145 158", "structure_Å": "Rh -1.04 6.89 1.68; Rh 9.48 3.78 1.99; Rh -2.39 9.12 1.10; Rh 7.00 3.13 1.10; Rh 7.49 9.89 1.68; Rh 11.98 2.60 1.81; Rh 4.78 6.78 1.99; Rh 0.09 9.78 1.99; Rh 4.93 9.39 0.91; Rh 1.11 3.40 0.91; Rh -2.11 11.59 1.81; Rh 8.36 0.90 1.68; Rh 2.31 6.12 1.10; Rh 11.70 0.13 1.10; Rh 5.81 0.40 0.91; Rh 0.96 0.79 1.99; Rh 2.58 8.59 1.81; Rh 3.66 3.89 1.68; Rh 9.63 6.39 0.91; Rh 7.28 5.60 1.81"}}, {"copies": 24, "per_nm²": 15.2, "mean_of_all_copies_eV": {"rev-vdW-DF2": 0.33, "r²SCAN+rVV10": 0.34, "optB88-vdW": 0.31, "RPBE": 0.22}, "in_rev-vdW-DF2": {"copies_by_their_bonds": {"Rh to 1 Rh and 2 Si": 14, "Rh to 4 Rh and 2 Si": 7, "Rh to 2 Rh and 2 Si": 1, "Rh to 3 Rh and 3 Si": 1, "Rh to 1 Si": 1}, "bonds_to_the_slab_Å": {"Rh–Rh": "2.62 to 3.02", "Rh–Si": "2.28 to 3.02"}, "to_the_nearest_other_copy_Å": "2.53 to 2.75", "contacts_of_bonding_length_between_copies": {"Rh–Rh": 54}, "mean_bader_charge_e": -0.34, "work_function_eV": 4.91, "largest_move_of_a_slab_atom_Å": 1.01, "the_last_copy_is_bonded": "Rh to 1 Rh and 2 Si", "the_last_copy's_wavenumbers_cm-1": "127 155 178", "structure_Å": "Rh -2.28 11.66 1.85; Rh -1.29 2.99 2.01; Rh 6.91 10.60 1.92; Rh 3.25 4.40 1.97; Rh -1.12 6.78 1.74; Rh 5.67 0.24 0.83; Rh 4.72 9.28 0.90; Rh 2.07 6.64 0.89; Rh -0.15 9.93 2.09; Rh 9.37 3.95 2.08; Rh 7.69 1.37 2.06; Rh -2.45 9.13 1.18; Rh 9.52 6.36 0.86; Rh 6.94 3.68 0.95; Rh 2.32 9.04 2.04; Rh 7.06 6.15 2.03; Rh 4.35 6.79 2.10; Rh 0.81 0.82 1.99; Rh 1.09 3.34 0.92; Rh 11.53 0.79 0.83; Rh 4.04 11.50 2.12; Rh 4.79 2.40 2.07; Rh 6.02 8.46 3.01; Rh -4.77 8.45 2.15"}}, {"copies": 28, "per_nm²": 17.7, "mean_of_all_copies_eV": {"rev-vdW-DF2": 0.31, "r²SCAN+rVV10": 0.33, "optB88-vdW": 0.29, "RPBE": 0.22}, "in_rev-vdW-DF2": {"copies_by_their_bonds": {"Rh to 1 Rh and 2 Si": 12, "Rh to 4 Rh and 2 Si": 8, "Rh to 1 Si": 4, "Rh to 1 Rh and 1 Si": 4}, "bonds_to_the_slab_Å": {"Rh–Rh": "2.68 to 2.94", "Rh–Si": "2.27 to 3.04"}, "to_the_nearest_other_copy_Å": "2.50 to 2.65", "contacts_of_bonding_length_between_copies": {"Rh–Rh": 74}, "mean_bader_charge_e": -0.31, "work_function_eV": 5.07, "largest_move_of_a_slab_atom_Å": 0.97, "the_last_copy_is_bonded": "Rh to 1 Si", "the_last_copy's_wavenumbers_cm-1": "135 149 163", "structure_Å": "Rh 5.69 0.33 0.88; Rh -2.53 9.72 0.92; Rh -1.62 7.39 2.06; Rh 3.47 0.16 2.16; Rh 2.13 6.80 0.89; Rh -3.91 10.58 3.01; Rh 7.83 1.45 2.02; Rh 3.97 11.31 2.14; Rh 0.18 5.33 2.18; Rh 4.82 9.23 0.84; Rh 9.47 6.23 0.89; Rh 0.51 0.79 2.19; Rh 4.59 6.85 2.07; Rh 10.25 1.54 3.08; Rh 6.90 3.71 0.91; Rh 6.88 10.40 2.04; Rh 3.02 4.61 2.06; Rh 9.33 3.80 2.08; Rh 1.04 3.25 0.86; Rh 4.76 2.52 2.12; Rh 11.51 0.69 0.87; Rh 7.05 6.09 2.06; Rh -0.13 9.89 2.12; Rh -1.26 3.08 2.08; Rh 2.48 9.15 2.06; Rh 8.65 8.28 2.18; Rh 0.80 7.60 3.09; Rh 2.32 2.38 3.02"}}, {"copies": 32, "per_nm²": 20.2, "mean_of_all_copies_eV": {"rev-vdW-DF2": 0.32, "r²SCAN+rVV10": 0.34, "optB88-vdW": 0.3, "RPBE": 0.24}, "in_rev-vdW-DF2": {"copies_by_their_bonds": {"Rh to 4 Rh and 2 Si": 8, "Rh to 1 Rh and 2 Si": 8, "Rh to 1 Si": 8, "Rh to 1 Rh and 1 Si": 8}, "bonds_to_the_slab_Å": {"Rh–Rh": "2.70 to 2.92", "Rh–Si": "2.30 to 2.97"}, "to_the_nearest_other_copy_Å": "2.53 to 2.60", "contacts_of_bonding_length_between_copies": {"Rh–Rh": 96}, "mean_bader_charge_e": -0.25, "work_function_eV": 5.11, "largest_move_of_a_slab_atom_Å": 0.82, "the_last_copy_is_bonded": "Rh to 1 Si", "the_last_copy's_wavenumbers_cm-1": "131 149 153", "structure_Å": "Rh 5.71 0.26 0.90; Rh -2.61 9.78 0.90; Rh 2.52 9.14 2.12; Rh -1.72 7.63 2.11; Rh 3.39 0.15 2.12; Rh 2.09 6.78 0.90; Rh -3.97 10.61 3.09; Rh 7.67 1.64 2.12; Rh 3.94 11.32 2.20; Rh 4.82 2.33 2.20; Rh 0.12 5.33 2.20; Rh 8.64 8.33 2.20; Rh 4.84 9.25 0.90; Rh 9.53 6.25 0.90; Rh 0.53 0.86 2.20; Rh 4.35 6.85 2.20; Rh 10.12 1.63 3.09; Rh 6.79 3.79 0.90; Rh 6.80 10.62 2.12; Rh 2.97 4.63 2.12; Rh 9.04 3.85 2.20; Rh 1.01 3.26 0.90; Rh 5.43 4.62 3.09; Rh 11.48 0.79 0.90; Rh 7.21 6.14 2.12; Rh -1.31 3.15 2.12; Rh -0.35 9.85 2.20; Rh -2.35 5.37 3.09; Rh 1.47 11.36 3.09; Rh 6.17 8.36 3.09; Rh 0.73 7.62 3.09; Rh 2.34 2.37 3.09"}}], "denser_layers": "With 33 copies PET-MAD's relaxations left no such layer: one of the slab's atoms left its site (19 starts); a copy rose out of contact with the slab (13 starts). DFT didn't try that count. So the last row is where the search ended, and a real layer may saturate before or after it.", "whether_the_methods_agree_on_further_copies": {"margin_eV": 0.05, "on_each_member's_sign": {"agree": 3, "disagree": 0}, "on_each_pair's_order": {"agree": 2, "disagree": 0, "too_close_to_tell": 1}}, "doubts": ["Some of these results are doubtful; see the notes after them."], "notes_on_the_results": {"doubts": ["With 12, 16, 20, 24, 28, 32 in the cell, atoms of the slab move by up to 1.1 Å, which the listed structures don't show. So those energies include a lifting of atoms or a rebuilding of the face, which wasn't searched for itself. They can lie several eV a cell above the lowest, so no further copy's energy is listed between such a row and the next."]}, "run_times": ["a search for a fragment's layers with the learned potential PET-MAD (132 atoms): 3,037 s on 16 vCPUs (AMD EPYC).", "anneals by molecular dynamics, and relaxations with a learned potential, and not DFT, 9 runs (97 to 128 atoms): 36 to 163 s each on one shared H100.", "relaxations with a learned potential, and not DFT, 9 runs (97 to 128 atoms): 1 to 2 s each on one shared H100.", "rev-vdW-DF2 relaxation of a slab in our DFT code, 36 runs (96 to 128 atoms): 34 to 654 s each on 16 vCPUs (AMD EPYC).", "rev-vdW-DF2 single point on a slab in our DFT code, with a search for lower electronic states, 11 runs (96 to 128 atoms): 20 to 589 s each on 16 vCPUs (AMD EPYC).", "r²SCAN+rVV10 single point on a slab in our DFT code, with a search for lower electronic states, 10 runs (96 to 128 atoms): 98 to 295 s each on 16 vCPUs (AMD EPYC).", "optB88-vdW single point on a slab in our DFT code, with a search for lower electronic states, 10 runs (96 to 128 atoms): 34 to 76 s each on 16 vCPUs (AMD EPYC).", "RPBE single point on a slab in our DFT code, with a search for lower electronic states, 10 runs (96 to 128 atoms): 19 to 59 s each on 16 vCPUs (AMD EPYC).", "rev-vdW-DF2 force constants of an adsorbate by finite differences in our DFT code, 9 runs (97 to 128 atoms): 142 to 260 s each on 16 vCPUs (AMD EPYC)."]}